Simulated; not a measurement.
{"material": "amorphous Al₆₅B₃₅ oxide", "family": "silicate glasses and oxynitrides", "design": {"base": "Al", "second": "B", "second_percent": 35, "third": null, "third_percent": 0, "fourth": null, "fourth_percent": 0, "nitrogen": 0}, "nominal_atomic_percent": {"Al": 26.0, "B": 14.0, "O": 60.0}, "method": "One cell of this glass, which learned potentials quenched from the melt and DFT then relaxed. One cell's values scatter about the glass's. Springs kept the hot anions from pairing. So fast a quench leaves more disorder than a real glass has, and the composition may really crystallise or unmix. VASP then calculated the cells in r²SCAN+rVV10 at one k-point, without spin. A cell counts as relaxed if no force is over 0.15 eV/Å. A learned potential proposes how the ions follow a strain or a field, and directions in which it slides are pinned. That can leave one cell's modulus a fifth too high. The moduli are Voigt's averages, an upper bound. Neighbours are counted within 1.32 times the cation's usual distance to its three nearest anions, and their means are over the cations. The mean bond length averages each kind of bond's median. The formation energy is from the elements' crystals and molecules, whose runs had their own cutoff and k-meshes, with no correction. The electrons' responses are plain r²SCAN's. The spectrum is of independent electrons on a finer mesh, with the empty bands raised by HSE06's shift. Tauc's line is fitted where α is 30,000 to 200,000 per cm, and no gap is given where it ends well below the cells' lowest transitions. The index is at 633 nm, from ε∞ in a finite field, with that spectrum's dispersion.", "check_against_measurements": {"summary": "Against measurements on dense films and bulk glasses of oxides and oxynitrides, this method's mean error, and its root-mean-square error in a change, were: density 1% low and 5% (45 cases); Young's modulus 18% low and 21% (29 cases); index 1% high and 3% (34 cases); dielectric constant κ 3% low and 37% (76 cases); Tauc gap 13% low and 23% (31 cases, and 1 with no value). Over amorphous materials of all sorts, they were 1% high and 2% for 50 bond lengths, and 1% high and 13% for 53 coordination numbers. No formation energy or thermal conductivity was compared.", "properties": {"density": {"bar": "met", "least_change_taken_as_resolved": "12%"}, "Young's modulus": {"bar": "missed, with an error in a change of 21% (23% among films), against a bar of 11% and 64% for predicting no change", "least_change_taken_as_resolved": "26%"}, "refractive index": {"bar": "missed, with an error in a change of 4.1% among films, against a bar of 3.5% and 19% for predicting no change", "least_change_taken_as_resolved": "7%"}, "dielectric constant κ": {"bar": "missed, with an error in a change of 37% (45% among films), against a bar of 15% and 90% for predicting no change", "least_change_taken_as_resolved": "57%"}, "Tauc gap": {"bar": "missed, with an error in a change of 23%, against a bar of 9% and 39% for predicting no change", "least_change_taken_as_resolved": "26%"}, "mean bond length": {"bar": "missed, with an error in a change of 2.7% among films, against a bar of 2% and 22% for predicting no change", "least_change_taken_as_resolved": "4%"}, "mean coordination number": {"bar": "missed, with an error in a change of 13% (15% among films), against a bar of 10% and 69% for predicting no change", "least_change_taken_as_resolved": "17%"}}}, "atoms_in_the_cell": {"Al": 26, "B": 14, "O": 60}, "density_g_per_cm3": 2.867, "youngs_modulus_gpa": 122.899, "mean_coordination": 4.125, "mean_bond_length_angstrom": 1.705, "formation_energy_ev_per_atom": -2.969, "static_dielectric_constant": 7.245, "refractive_index": 1.634, "tauc_gap_ev": 6.346, "bulk_modulus_gpa": 82.793, "shear_modulus_gpa": 49.058, "electronic_dielectric_constant": 2.635, "hse06_gap_between_levels_at_gamma_ev": 6.092, "failures": [], "structure_from_the_learned_potential": {"cubic_cell_side_angstrom": 10.172, "positions_angstrom": {"Al": [[0.111, 8.543, 0.106], [0.172, 3.176, 6.877], [1.599, 7.886, 3.63], [3.908, 4.096, 10.004], [1.072, 8.286, 7.205], [4.553, 8.992, 2.599], [9.722, 4.026, 9.916], [4.922, 0.774, 0.215], [2.019, 5.138, 8.219], [0.126, 5.528, 5.473], [7.584, 5.69, 3.042], [7.187, 1.701, 6.917], [4.605, 1.707, 5.302], [4.102, 7.779, 7.525], [0.865, 2.772, 3.736], [3.086, 6.262, 1.226], [2.981, 1.626, 1.644], [5.845, 9.089, 5.808], [7.817, 9.579, 0.778], [0.421, 5.519, 2.477], [6.73, 5.774, 8.989], [9.269, 0.544, 8.266], [1.488, 0.697, 6.13], [2.7, 5.622, 5.56], [6.913, 3.142, 4.055], [3.927, 3.909, 3.222]], "B": [[7.67, 4.432, 5.928], [2.961, 2.743, 7.418], [2.683, 9.233, 9.468], [7.348, 3.759, 0.88], [6.843, 8.85, 3.137], [9.375, 6.971, 8.027], [6.16, 3.022, 9.277], [0.292, 1.842, 1.018], [8.689, 1.513, 2.711], [6.406, 6.526, 6.715], [5.657, 6.902, 1.406], [3.123, 9.249, 5.124], [6.49, 9.754, 8.413], [9.176, 8.077, 2.767]], "O": [[3.225, 0.545, 5.234], [2.881, 6.393, 7.15], [9.917, 6.949, 6.709], [9.165, 6.48, 2.969], [5.567, 4.288, 9.241], [5.163, 2.734, 3.861], [1.813, 8.861, 0.276], [9.191, 9.828, 9.749], [1.757, 9.036, 5.634], [3.038, 3.67, 8.449], [9.113, 4.371, 6.108], [7.991, 4.559, 10.092], [0.441, 4.65, 1.044], [6.136, 2.144, 8.299], [6.01, 0.754, 5.823], [2.626, 8.588, 8.205], [7.607, 0.013, 7.703], [1.467, 4.537, 6.314], [4.326, 7.518, 1.54], [0.365, 9.952, 7.328], [4.108, 8.503, 5.861], [3.922, 4.696, 1.611], [0.249, 7.539, 8.791], [0.396, 4.452, 3.871], [8.983, 8.206, 1.298], [6.115, 6.656, 0.196], [8.16, 1.977, 3.837], [5.485, 6.629, 7.774], [3.913, 2.752, 6.485], [6.425, 8.968, 1.824], [6.673, 2.672, 0.373], [3.787, 5.118, 4.396], [1.412, 6.609, 4.822], [6.17, 6.516, 2.594], [0.178, 8.68, 3.174], [7.037, 3.116, 5.888], [0.612, 1.988, 5.258], [5.521, 9.131, 7.732], [3.118, 8.795, 3.694], [0.373, 4.371, 8.43], [1.798, 1.995, 7.39], [6.418, 10.058, 9.783], [8.984, 2.076, 7.453], [8.053, 8.522, 3.555], [6.678, 7.503, 5.864], [5.768, 9.111, 3.962], [2.554, 2.691, 3.03], [10.035, 1.988, 2.414], [7.368, 4.852, 4.531], [8.203, 6.733, 8.567], [1.493, 1.311, 0.867], [8.118, 0.74, 1.825], [3.679, 10.105, 9.563], [7.384, 4.054, 2.208], [7.016, 5.287, 6.884], [4.259, 0.403, 1.89], [9.674, 2.282, 0.022], [1.756, 6.674, 2.264], [2.873, 5.674, 9.759], [4.06, 2.379, 0.416]]}}, "structure_relaxed_by_dft": {"cubic_cell_side_angstrom": 10.164, "positions_angstrom": {"Al": [[0.115, 8.528, 0.108], [0.177, 3.162, 6.874], [1.603, 7.893, 3.649], [3.894, 4.108, 9.994], [1.092, 8.254, 7.193], [4.552, 8.998, 2.591], [9.705, 4.035, 9.911], [4.931, 0.792, 0.217], [2.001, 5.147, 8.224], [0.124, 5.515, 5.463], [7.591, 5.679, 3.045], [7.179, 1.692, 6.916], [4.6, 1.71, 5.301], [4.094, 7.779, 7.519], [0.867, 2.769, 3.733], [3.085, 6.276, 1.229], [2.98, 1.633, 1.639], [5.842, 9.074, 5.8], [7.815, 9.57, 0.77], [0.429, 5.525, 2.479], [6.714, 5.766, 8.97], [9.259, 0.51, 8.231], [1.483, 0.685, 6.121], [2.701, 5.611, 5.566], [6.912, 3.135, 4.047], [3.931, 3.916, 3.222]], "B": [[7.665, 4.417, 5.928], [2.955, 2.739, 7.422], [2.688, 9.248, 9.459], [7.338, 3.746, 0.889], [6.843, 8.849, 3.141], [9.365, 6.954, 8.017], [6.145, 3.021, 9.271], [0.288, 1.849, 1.022], [8.682, 1.499, 2.716], [6.392, 6.509, 6.702], [5.665, 6.914, 1.385], [3.126, 9.243, 5.111], [6.48, 9.73, 8.407], [9.176, 8.08, 2.773]], "O": [[3.218, 0.551, 5.234], [2.842, 6.411, 7.15], [9.917, 6.929, 6.698], [9.168, 6.481, 2.982], [5.555, 4.289, 9.23], [5.159, 2.732, 3.861], [1.814, 8.865, 0.272], [9.186, 9.809, 9.726], [1.754, 9.013, 5.609], [3.021, 3.679, 8.448], [9.11, 4.357, 6.11], [7.972, 4.548, 10.08], [0.438, 4.652, 1.048], [6.135, 2.131, 8.301], [5.993, 0.745, 5.828], [2.628, 8.603, 8.192], [7.595, 10.159, 7.683], [1.469, 4.522, 6.309], [4.327, 7.523, 1.541], [0.372, 9.921, 7.309], [4.108, 8.496, 5.853], [3.917, 4.707, 1.614], [0.256, 7.512, 8.789], [0.395, 4.447, 3.867], [8.978, 8.198, 1.301], [6.094, 6.675, 0.161], [8.141, 1.949, 3.845], [5.452, 6.609, 7.75], [3.914, 2.745, 6.491], [6.426, 8.959, 1.823], [6.645, 2.667, 0.386], [3.802, 5.113, 4.412], [1.418, 6.59, 4.813], [6.196, 6.507, 2.561], [0.189, 8.69, 3.173], [7.034, 3.099, 5.885], [0.611, 1.983, 5.255], [5.509, 9.106, 7.729], [3.123, 8.795, 3.681], [0.365, 4.371, 8.426], [1.789, 1.986, 7.388], [6.414, 10.045, 9.775], [8.978, 2.055, 7.444], [8.054, 8.526, 3.565], [6.679, 7.493, 5.86], [5.762, 9.11, 3.963], [2.555, 2.701, 3.03], [10.027, 1.989, 2.424], [7.365, 4.843, 4.531], [8.184, 6.737, 8.549], [1.491, 1.316, 0.868], [8.126, 0.735, 1.811], [3.685, 10.121, 9.553], [7.39, 4.037, 2.218], [7.004, 5.269, 6.888], [4.265, 0.42, 1.888], [9.653, 2.3, 0.035], [1.758, 6.682, 2.271], [2.862, 5.687, 9.754], [4.051, 2.392, 0.413]]}}, "run_times": ["melt and quench on the learned potential PET-MAD-S 1.6 (with VASP's single points, to correct its pressure), 6 runs (100 atoms): 6,160 to 7,909 s each on 4 vCPUs (AMD EPYC).", "r²SCAN+rVV10 relaxation in VASP, 6 runs (100 atoms): 205 to 458 s each on 16 vCPUs (AMD EPYC, Intel Xeon).", "r²SCAN response to a field in VASP, 4 runs (100 atoms): 666 to 1,438 s each on 16 vCPUs (AMD EPYC).", "r²SCAN+rVV10 force constants in VASP, 4 runs (100 atoms): 356 to 914 s each on 16 vCPUs (AMD EPYC, Intel Xeon).", "r²SCAN+rVV10 elastic constants in VASP, 6 runs (100 atoms): 471 to 1,249 s each on 16 vCPUs (AMD EPYC, Intel Xeon).", "HSE06 levels in VASP, 4 runs (100 atoms): 81 to 263 s each on 16 vCPUs (AMD EPYC).", "r²SCAN optical spectrum in VASP, 4 runs (100 atoms): 308 to 485 s each on 16 vCPUs (AMD EPYC)."]}